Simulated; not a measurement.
{"formula": "MnV(PO4)2F2", "space_group": "P-1", "property": "electronic permittivity and Born charges", "method": {"name": "HSE06 perturbation theory, with the ions held, on the structure from r²SCAN+U (U = 1.7 eV on Mn and 1 eV on V), in its magnetic order", "program": "dft", "known_error": "In our tests of HSE06 on 15 magnetic insulators, beside four in which it gave no value or didn't finish, the electronic permittivity was typically 6% from the measured one, and no crystal's mean error was much over 10%, except in two compounds of Eu, whose values were 20 and 51% too high."}, "notes": ["The indices and the reflectance, at normal incidence, hold well below the gap and above the vibrations, and the polarisability is by Clausius and Mossotti's relation. A single permittivity is a mean over directions, and the single index and the reflectance follow from the mean electronic permittivity. The principal indices are listed lowest first, and the birefringence is their spread.", "Tensors have x along a and y in the plane of a and b, and a Born tensor is that of the atom at its site's listed position, with a row for each direction of the field. An element's sites are numbered in the structure's order.", "The structure's stability wasn't tested in HSE06.", "The remaining notes are on the crystal's structure and ground state.", "In our tests on oxides, the gap in r²SCAN with a U missed measured ones by 0.5 eV on average, and was about as often too wide as too narrow.", "r²SCAN+U can choose the wrong magnetic order, or give one to a crystal that really has none."], "caution": "Some of these results are doubtful; see the notes after them.", "values": {"electronic_permittivity": 3.98, "refractive_index": 2.0, "principal_refractive_indices": [1.808, 1.996, 2.168], "birefringence": 0.36, "reflectance_below_the_gap": 0.111, "electronic_polarisability_Å3_per_formula_unit": 19.8, "electronic_permittivity_tensor": [[4.57, 0.15, -0.23], [0.15, 3.64, -0.42], [-0.23, -0.42, 3.74]], "born_charges_e": [{"site": "Mn", "mean": 3.76, "tensor": [[2.55, -0.15, -0.18], [0.6, 4.63, -0.45], [-0.79, 0.32, 4.11]]}, {"site": "V", "mean": 6.65, "tensor": [[9.08, 0.18, 0.53], [0.51, 5.24, 0], [-0.46, -1.7, 5.64]]}, {"site": "P", "mean": 5.2, "tensor": [[6.14, 0.63, -1.2], [-0.39, 4.71, -0.88], [0.36, -0.75, 4.75]]}, {"site": "O1", "mean": -2.13, "tensor": [[-1.37, -0.59, 0.43], [-0.29, -3.16, 1.22], [0.22, 1.31, -1.88]]}, {"site": "O2", "mean": -1.95, "tensor": [[-1.49, 0.53, 0.45], [0.46, -2.27, -0.72], [0.3, -1.04, -2.09]]}, {"site": "O3", "mean": -2.65, "tensor": [[-4.65, -1.74, 1.96], [-1.08, -1.54, 0.68], [1.48, 0.9, -1.77]]}, {"site": "O4", "mean": -2.38, "tensor": [[-3.62, 1.27, -1.45], [0.92, -1.71, 0.74], [-1.36, 0.96, -1.81]]}, {"site": "F", "mean": -1.3, "tensor": [[-0.83, -0.11, -0.38], [-0.18, -0.97, -0.81], [-0.37, -0.69, -2.09]]}]}, "structure": {"cell": {"a": 5.041, "b": 5.091, "c": 7.235, "alpha": 109.17, "beta": 106.01, "gamma": 93.11}, "sites": [["Mn", "1a", 0, 0, 0], ["V", "1h", 0.5, 0.5, 0.5], ["P", "2i", 0.0772, 0.3747, 0.7471], ["O", "2i", 0.1463, 0.1391, 0.8281], ["O", "2i", 0.156, 0.6645, 0.9146], ["O", "2i", 0.2418, 0.3602, 0.5925], ["O", "2i", 0.2376, 0.6823, 0.3774], ["F", "2i", 0.3843, 0.1936, 0.263]], "relaxed_in": "r²SCAN+U (U = 1.7 eV on Mn and 1 eV on V)", "starting_structure": "a calculated one from the Materials Project"}, "ground_state": {"method": "r²SCAN+U", "program": "dft", "energy_above_hull_meV_per_atom": 18, "magnetic_order": "antiferromagnetic"}, "notes_on_the_results": {"notes": ["Those differ slightly, which adds to the error of any difference between the runs, and can by itself fail a check.", "The field's k-mesh was a little too coarse. So HSE06's response is corrected by half of the change that PBEsol+U shows from that mesh to a converged one, since HSE06's electronic permittivity changed by about that share in our tests. Uncorrected, the mean electronic permittivity is 3.93."]}, "run_times": {"this_property": ["HSE06 single point (28 atoms, 16 k-points, spin-polarised): 5.2 min on 16 vCPUs (AMD EPYC).", "HSE06 DFPT permittivity and Born charges with their ground state (28 atoms, 16 k-points, spin-polarised): 34 min on 32 vCPUs (AMD EPYC).", "PBEsol+U single point, 3 runs (28 atoms, spin-polarised): from 12 s (32 k-points) to 25 s (120 k-points) on 16 vCPUs (AMD EPYC), summing to 50 s.", "PBEsol+U search for the lowest filling of the orbitals (28 atoms, 9 k-points, spin-polarised, light settings): 17 s on 4 vCPUs (AMD EPYC).", "PBEsol+U single point with band energies, 2 runs (28 atoms, 120 k-points, spin-polarised): 36 s (bands at 67 k-points) and 43 s (bands at 103 k-points) on 16 vCPUs (AMD EPYC).", "PBEsol+U DFPT permittivity and Born charges with their ground state (28 atoms, 16 k-points, spin-polarised): 2.6 min on 16 vCPUs (AMD EPYC).", "PBEsol+U DFPT permittivity and Born charges with their ground state (28 atoms, 72 k-points, further k-points of its own for the field's response, spin-polarised): 3.1 min on 16 vCPUs (AMD EPYC).", "Together these used 22 vCPU-hours."]}}